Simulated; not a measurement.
{"material": "amorphous Al₀.₈Be₀.₂O₁.₄ on GaN", "family": "amorphous insulators on GaN and silicon carbide", "design": {"channel": "GaN", "host": "Al", "guest": "Be", "share": 0.2, "nitrogen": 0}, "what": "one periodic stack of amorphous Al₀.₈Be₀.₂O₁.₄ and GaN(0001), with two interfaces", "formula": "Al44Be11Ga120H18N120O86", "method": "Quenched from the melt with the learned potential PET-MAD, and partly relaxed in r²SCAN with the channel's inner planes held. The barriers use this stack's line-up, HSE06 edges for the channel, and dielectric-dependent PBE0 edges for the vibrating glass. The channel is two mirrored halves, whose backs are capped with hydrogen and face each other across a gap.", "check_against_measurements": {"summary": "Barriers for holes were compared with 18 photoemission values from three groups, mostly of simple oxides on GaN. A change of insulator within one group's values was 0.63 eV off, against 1.03 eV for predicting no change, but among the metal oxides alone it was hardly better than predicting no change. Barriers for electrons failed the same check (1.6 eV off, no better than no change), and oxynitrides, the interface's own dipole and the other properties are unchecked.", "properties": {"barrier for holes": {"bar": "missed, with an error in a change of 0.63 eV, where 0.5 was allowed and predicting no change gives 1.03", "least_change_taken_as_resolved": "0.65 eV"}}, "failed": {"barrier for electrons": "an error in a change of 1.63 eV, against a bar of 0.50 and 1.60 for predicting no change"}}, "known_limit": "Against 12 measured cases on GaN and SiC, ten of this method's conduction edges were within about 0.8 eV, as often high as low. MgO's was about 3 eV too low, and that of an oxide of Al and Ti 1.5 eV too high. So a change in the barrier for electrons between insulators was no better than predicting none.", "caveats": ["By our own rule, a cell is partly crystallised if its cations' strongest Bragg peak is over half a perfect crystal's. Glassy ones have 0.15 to 0.4 of it, and some lie between.", "The hybrid's gaps of these glasses can miss those of real films by about 2 eV either way. Silica's is 9.9 eV against a measured 8.9 (Afanas'ev and Stesmans, 2000), and MgO's barriers on GaN are 2.3 eV for holes and 0.1 for electrons, against a measured 1.2 and 2.8 (Supardan and colleagues, 2019)."], "against_photoemission": "This very pair wasn't compared. In the check's Al₂O₃ on GaN, the insulator's conduction edge over the channel's valence edge is 0.13 eV above the median of 3 series of measurements (whose values span 0.8 eV), and the barrier for holes is within 0.1 eV of the median of 2 series of measurements (whose values span 0.8 eV). This design may miss by another amount.", "quench_ps": 14.1, "partly_crystallised": false, "strongest_bragg_peak_of_the_cations": 0.254, "barriers_ev": {"electrons": 2.388, "holes": 1.79}, "r2scan_gap_at_one_k_point_ev": 2.303, "largest_force_left_ev_angstrom": 0.023, "structure_from_learned_potential": {"lattice_angstrom": [[9.567, 5.524, 0.0], [-9.567, 5.524, 0.0], [0.0, 0.0, 45.686]], "sites_fractional": [["Ga", 0.9988, 0.4991, 0.6148], ["Ga", 0.1677, 0.8272, 0.6151], ["Ga", 0.0042, 0.0023, 0.613], ["Ga", 0.1759, 0.3451, 0.6158], ["Ga", 0.3501, 0.6712, 0.6149], ["Ga", 0.3366, 0.161, 0.6157], ["Ga", 0.5065, 0.4986, 0.6134], ["Ga", 0.6717, 0.8388, 0.6136], ["Ga", 0.5043, 0.0026, 0.6115], ["Ga", 0.6698, 0.336, 0.6112], ["Ga", 0.8357, 0.6726, 0.6165], ["Ga", 0.8382, 0.1713, 0.6133], ["N", 0.1737, 0.6631, 0.6023], ["N", 0.3328, 0.9959, 0.6], ["N", 0.1738, 0.1735, 0.6028], ["N", 0.3412, 0.5019, 0.5996], ["N", 0.5073, 0.8385, 0.5987], ["N", 0.4983, 0.3277, 0.5996], ["N", 0.6683, 0.6693, 0.6003], ["N", 0.841, 0.0064, 0.5991], ["N", 0.6718, 0.1703, 0.5985], ["N", 0.8377, 0.5072, 0.6003], ["N", 0.0046, 0.8346, 0.6], ["N", 0.0065, 0.3365, 0.6005], ["Ga", 0.168, 0.6664, 0.5583], ["Ga", 0.3326, 0.9993, 0.5573], ["Ga", 0.1681, 0.1683, 0.5583], ["Ga", 0.3342, 0.5002, 0.5574], ["Ga", 0.5009, 0.8335, 0.5568], ["Ga", 0.4989, 0.3321, 0.557], ["Ga", 0.6671, 0.6672, 0.5576], ["Ga", 0.8342, 0.0008, 0.5569], ["Ga", 0.6675, 0.1669, 0.5565], ["Ga", 0.8346, 0.5022, 0.5575], ["Ga", 0.0003, 0.8328, 0.5576], ["Ga", 0.0012, 0.3337, 0.5576], ["N", 0.0, 0.5, 0.5433], ["N", 0.1667, 0.8333, 0.5433], ["N", 0.0, 0.0, 0.5433], ["N", 0.1667, 0.3333, 0.5433], ["N", 0.3333, 0.6667, 0.5433], ["N", 0.3333, 0.1667, 0.5433], ["N", 0.5, 0.5, 0.5433], ["N", 0.6667, 0.8333, 0.5433], ["N", 0.5, 0.0, 0.5433], ["N", 0.6667, 0.3333, 0.5433], ["N", 0.8333, 0.6667, 0.5433], ["N", 0.8333, 0.1667, 0.5433], ["Ga", 0.0, 0.5, 0.5004], ["Ga", 0.1667, 0.8333, 0.5004], ["Ga", 0.0, 0.0, 0.5004], ["Ga", 0.1667, 0.3333, 0.5004], ["Ga", 0.3333, 0.6667, 0.5004], ["Ga", 0.3333, 0.1667, 0.5004], ["Ga", 0.5, 0.5, 0.5004], ["Ga", 0.6667, 0.8333, 0.5004], ["Ga", 0.5, 0.0, 0.5004], ["Ga", 0.6667, 0.3333, 0.5004], ["Ga", 0.8333, 0.6667, 0.5004], ["Ga", 0.8333, 0.1667, 0.5004], ["N", 0.1667, 0.6667, 0.4864], ["N", 0.3333, 1.0, 0.4864], ["N", 0.1667, 0.1667, 0.4864], ["N", 0.3333, 0.5, 0.4864], ["N", 0.5, 0.8333, 0.4864], ["N", 0.5, 0.3333, 0.4864], ["N", 0.6667, 0.6667, 0.4864], ["N", 0.8333, 1.0, 0.4864], ["N", 0.6667, 0.1667, 0.4864], ["N", 0.8333, 0.5, 0.4864], ["N", 0.0, 0.8333, 0.4864], ["N", 1.0, 0.3333, 0.4864], ["Ga", 0.1667, 0.6667, 0.4436], ["Ga", 0.3333, 1.0, 0.4436], ["Ga", 0.1667, 0.1667, 0.4436], ["Ga", 0.3333, 0.5, 0.4436], ["Ga", 0.5, 0.8333, 0.4436], ["Ga", 0.5, 0.3333, 0.4436], ["Ga", 0.6667, 0.6667, 0.4436], ["Ga", 0.8333, 1.0, 0.4436], ["Ga", 0.6667, 0.1667, 0.4436], ["Ga", 0.8333, 0.5, 0.4436], ["Ga", 0.0, 0.8333, 0.4436], ["Ga", 1.0, 0.3333, 0.4436], ["N", 0.0, 0.5, 0.4296], ["N", 0.1667, 0.8333, 0.4296], ["N", 0.0, 0.0, 0.4296], ["N", 0.1667, 0.3333, 0.4296], ["N", 0.3333, 0.6667, 0.4296], ["N", 0.3333, 0.1667, 0.4296], ["N", 0.5, 0.5, 0.4296], ["N", 0.6667, 0.8333, 0.4296], ["N", 0.5, 0.0, 0.4296], ["N", 0.6667, 0.3333, 0.4296], ["N", 0.8333, 0.6667, 0.4296], ["N", 0.8333, 0.1667, 0.4296], ["Ga", 0.0, 0.5, 0.3868], ["Ga", 0.1667, 0.8333, 0.3868], ["Ga", 0.0, 0.0, 0.3868], ["Ga", 0.1667, 0.3333, 0.3868], ["Ga", 0.3333, 0.6667, 0.3868], ["Ga", 0.3333, 0.1667, 0.3868], ["Ga", 0.5, 0.5, 0.3868], ["Ga", 0.6667, 0.8333, 0.3868], ["Ga", 0.5, 0.0, 0.3868], ["Ga", 0.6667, 0.3333, 0.3868], ["Ga", 0.8333, 0.6667, 0.3868], ["Ga", 0.8333, 0.1667, 0.3868], ["N", 0.1667, 0.6667, 0.3727], ["N", 0.3333, 1.0, 0.3727], ["N", 0.1667, 0.1667, 0.3727], ["N", 0.3333, 0.5, 0.3727], ["N", 0.5, 0.8333, 0.3727], ["N", 0.5, 0.3333, 0.3727], ["N", 0.6667, 0.6667, 0.3727], ["N", 0.8333, 1.0, 0.3727], ["N", 0.6667, 0.1667, 0.3727], ["N", 0.8333, 0.5, 0.3727], ["N", 0.0, 0.8333, 0.3727], ["N", 1.0, 0.3333, 0.3727], ["H", 0.3333, 1.0, 0.3504], ["H", 0.1667, 0.1667, 0.3504], ["H", 0.3333, 0.5, 0.3504], ["H", 0.5, 0.8333, 0.3504], ["H", 0.6667, 0.6667, 0.3504], ["H", 0.6667, 0.1667, 0.3504], ["H", 0.8333, 0.5, 0.3504], ["H", 0.0, 0.8333, 0.3504], ["H", 1.0, 0.3333, 0.3504], ["Ga", 0.9952, 0.4986, 0.002], ["Ga", 0.1737, 0.8417, 0.9994], ["Ga", 0.9972, 0.9988, 0.9995], ["Ga", 0.1694, 0.3373, 0.0023], ["Ga", 0.3341, 0.6615, 0.9986], ["Ga", 0.34, 0.1699, 0.001], ["Ga", 0.4948, 0.4967, 0.0], ["Ga", 0.6667, 0.8363, 0.0009], ["Ga", 0.4951, 0.9975, 0.0002], ["Ga", 0.663, 0.3367, 0.0003], ["Ga", 0.8356, 0.6655, 0.0008], ["Ga", 0.8331, 0.1613, 0.0006], ["N", 0.1676, 0.6679, 0.0117], ["N", 0.335, 0.0024, 0.0156], ["N", 0.167, 0.1657, 0.0123], ["N", 0.3341, 0.5016, 0.0158], ["N", 0.4972, 0.8316, 0.0143], ["N", 0.5009, 0.3367, 0.0161], ["N", 0.6664, 0.6664, 0.012], ["N", 0.834, 0.9985, 0.0153], ["N", 0.666, 0.1669, 0.0118], ["N", 0.8312, 0.4996, 0.0155], ["N", 0.0016, 0.8344, 0.0139], ["N", 0.9976, 0.3317, 0.0149], ["Ga", 0.1677, 0.6675, 0.056], ["Ga", 0.3336, 0.0002, 0.0574], ["Ga", 0.1668, 0.1661, 0.0564], ["Ga", 0.3341, 0.501, 0.0575], ["Ga", 0.4992, 0.8328, 0.0567], ["Ga", 0.5003, 0.334, 0.0576], ["Ga", 0.6664, 0.6663, 0.0562], ["Ga", 0.8337, 0.9998, 0.0574], ["Ga", 0.6664, 0.1668, 0.0561], ["Ga", 0.8328, 0.4999, 0.0576], ["Ga", 0.0006, 0.8337, 0.0566], ["Ga", 0.9995, 0.3329, 0.0573], ["N", 0.0, 0.5, 0.0709], ["N", 0.1667, 0.8333, 0.0709], ["N", 0.0, 0.0, 0.0709], ["N", 0.1667, 0.3333, 0.0709], ["N", 0.3333, 0.6667, 0.0709], ["N", 0.3333, 0.1667, 0.0709], ["N", 0.5, 0.5, 0.0709], ["N", 0.6667, 0.8333, 0.0709], ["N", 0.5, 0.0, 0.0709], ["N", 0.6667, 0.3333, 0.0709], ["N", 0.8333, 0.6667, 0.0709], ["N", 0.8333, 0.1667, 0.0709], ["Ga", 0.0, 0.5, 0.1137], ["Ga", 0.1667, 0.8333, 0.1137], ["Ga", 0.0, 0.0, 0.1137], ["Ga", 0.1667, 0.3333, 0.1137], ["Ga", 0.3333, 0.6667, 0.1137], ["Ga", 0.3333, 0.1667, 0.1137], ["Ga", 0.5, 0.5, 0.1137], ["Ga", 0.6667, 0.8333, 0.1137], ["Ga", 0.5, 0.0, 0.1137], ["Ga", 0.6667, 0.3333, 0.1137], ["Ga", 0.8333, 0.6667, 0.1137], ["Ga", 0.8333, 0.1667, 0.1137], ["N", 0.1667, 0.6667, 0.1277], ["N", 0.3333, 1.0, 0.1277], ["N", 0.1667, 0.1667, 0.1277], ["N", 0.3333, 0.5, 0.1277], ["N", 0.5, 0.8333, 0.1277], ["N", 0.5, 0.3333, 0.1277], ["N", 0.6667, 0.6667, 0.1277], ["N", 0.8333, 1.0, 0.1277], ["N", 0.6667, 0.1667, 0.1277], ["N", 0.8333, 0.5, 0.1277], ["N", 0.0, 0.8333, 0.1277], ["N", 1.0, 0.3333, 0.1277], ["Ga", 0.1667, 0.6667, 0.1705], ["Ga", 0.3333, 1.0, 0.1705], ["Ga", 0.1667, 0.1667, 0.1705], ["Ga", 0.3333, 0.5, 0.1705], ["Ga", 0.5, 0.8333, 0.1705], ["Ga", 0.5, 0.3333, 0.1705], ["Ga", 0.6667, 0.6667, 0.1705], ["Ga", 0.8333, 1.0, 0.1705], ["Ga", 0.6667, 0.1667, 0.1705], ["Ga", 0.8333, 0.5, 0.1705], ["Ga", 0.0, 0.8333, 0.1705], ["Ga", 1.0, 0.3333, 0.1705], ["N", 0.0, 0.5, 0.1846], ["N", 0.1667, 0.8333, 0.1846], ["N", 0.0, 0.0, 0.1846], ["N", 0.1667, 0.3333, 0.1846], ["N", 0.3333, 0.6667, 0.1846], ["N", 0.3333, 0.1667, 0.1846], ["N", 0.5, 0.5, 0.1846], ["N", 0.6667, 0.8333, 0.1846], ["N", 0.5, 0.0, 0.1846], ["N", 0.6667, 0.3333, 0.1846], ["N", 0.8333, 0.6667, 0.1846], ["N", 0.8333, 0.1667, 0.1846], ["Ga", 0.0, 0.5, 0.2274], ["Ga", 0.1667, 0.8333, 0.2274], ["Ga", 0.0, 0.0, 0.2274], ["Ga", 0.1667, 0.3333, 0.2274], ["Ga", 0.3333, 0.6667, 0.2274], ["Ga", 0.3333, 0.1667, 0.2274], ["Ga", 0.5, 0.5, 0.2274], ["Ga", 0.6667, 0.8333, 0.2274], ["Ga", 0.5, 0.0, 0.2274], ["Ga", 0.6667, 0.3333, 0.2274], ["Ga", 0.8333, 0.6667, 0.2274], ["Ga", 0.8333, 0.1667, 0.2274], ["N", 0.1667, 0.6667, 0.2414], ["N", 0.3333, 1.0, 0.2414], ["N", 0.1667, 0.1667, 0.2414], ["N", 0.3333, 0.5, 0.2414], ["N", 0.5, 0.8333, 0.2414], ["N", 0.5, 0.3333, 0.2414], ["N", 0.6667, 0.6667, 0.2414], ["N", 0.8333, 1.0, 0.2414], ["N", 0.6667, 0.1667, 0.2414], ["N", 0.8333, 0.5, 0.2414], ["N", 0.0, 0.8333, 0.2414], ["N", 1.0, 0.3333, 0.2414], ["H", 0.3333, 1.0, 0.2637], ["H", 0.1667, 0.1667, 0.2637], ["H", 0.3333, 0.5, 0.2637], ["H", 0.5, 0.8333, 0.2637], ["H", 0.6667, 0.6667, 0.2637], ["H", 0.6667, 0.1667, 0.2637], ["H", 0.8333, 0.5, 0.2637], ["H", 0.0, 0.8333, 0.2637], ["H", 1.0, 0.3333, 0.2637], ["O", 0.0964, 0.7116, 0.7848], ["Al", 0.9556, 0.9073, 0.7897], ["O", 0.3445, 0.8098, 0.8291], ["O", 0.4087, 0.1893, 0.9636], ["Al", 0.0098, 0.835, 0.9474], ["O", 0.6649, 0.8844, 0.9619], ["Al", 0.8975, 0.2311, 0.887], ["O", 0.1175, 0.9021, 0.7035], ["O", 0.5909, 0.9892, 0.8649], ["Al", 0.1206, 0.0876, 0.8439], ["O", 0.9441, 0.4501, 0.9623], ["Al", 0.5883, 0.3918, 0.8251], ["O", 0.3217, 0.2393, 0.7504], ["O", 0.598, 0.5609, 0.835], ["O", 0.8058, 0.4153, 0.7048], ["O", 0.661, 0.338, 0.6514], ["Al", 0.2529, 0.7179, 0.7963], ["O", 0.309, 0.4618, 0.8375], ["O", 0.5281, 0.8696, 0.9108], ["Al", 0.433, 0.3673, 0.775], ["O", 0.0702, 0.9606, 0.8181], ["Al", 0.1727, 0.931, 0.8929], ["Be", 0.6467, 0.3644, 0.7179], ["O", 0.8417, 0.1139, 0.7205], ["O", 0.4117, 0.3118, 0.8118], ["Al", 0.5356, 0.8869, 0.832], ["Al", 0.7932, 0.3235, 0.6716], ["Al", 0.9895, 0.5465, 0.8032], ["O", 0.1336, 0.168, 0.7131], ["Al", 0.4945, 0.8284, 0.9471], ["O", 0.8841, 0.665, 0.9606], ["O", 0.1485, 0.8228, 0.6554], ["Al", 0.763, 0.717, 0.8358], ["Al", 0.3239, 0.2611, 0.9001], ["O", 0.5425, 0.7473, 0.8095], ["Al", 0.3814, 0.0541, 0.9395], ["O", 0.2786, 0.223, 0.8619], ["Al", 0.9855, 0.8763, 0.7274], ["O", 0.6648, 0.2852, 0.8106], ["O", 0.8098, 0.7377, 0.7982], ["O", 0.0756, 0.2467, 0.7594], ["Al", 0.7163, 0.3596, 0.7757], ["O", 0.0153, 0.804, 0.9105], ["O", 0.0551, 0.9775, 0.8746], ["O", 0.6631, 0.0386, 0.8124], ["O", 0.8187, 0.7008, 0.6548], ["Al", 0.8881, 0.8284, 0.8864], ["O", 0.7254, 0.9032, 0.6522], ["O", 0.9023, 0.7218, 0.7485], ["Al", 0.6786, 0.0256, 0.6694], ["Al", 0.9948, 0.1869, 0.7927], ["Al", 0.9991, 0.3309, 0.9508], ["O", 0.5083, 0.2672, 0.6963], ["Be", 0.5464, 0.3599, 0.6678], ["Be", 0.3216, 0.462, 0.947], ["O", 0.7873, 0.2649, 0.8662], ["Be", 0.9573, 0.4861, 0.7168], ["Al", 0.425, 0.7749, 0.687], ["Al", 0.6128, 0.2953, 0.8972], ["O", 0.4492, 0.9549, 0.9604], ["Al", 0.114, 0.4803, 0.6752], ["O", 0.6497, 0.1473, 0.6932], ["Al", 0.4913, 0.5378, 0.7255], ["O", 0.4595, 0.6452, 0.7028], ["O", 0.6301, 0.4594, 0.7831], ["O", 0.8786, 0.1571, 0.9609], ["O", 0.3045, 0.8849, 0.886], ["Al", 0.6726, 0.8955, 0.8861], ["O", 0.3643, 0.9091, 0.6968], ["O", 0.0578, 0.6445, 0.7229], ["O", 0.0584, 0.3025, 0.866], ["O", 0.1961, 0.5856, 0.8789], ["O", 0.8927, 0.5131, 0.834], ["O", 0.43, 0.6819, 0.6514], ["Al", 0.4941, 0.7038, 0.7721], ["O", 0.3736, 0.6562, 0.9588], ["O", 0.6555, 0.9857, 0.7553], ["O", 0.3634, 0.4028, 0.7035], ["O", 0.8409, 0.6735, 0.8658], ["O", 0.1683, 0.3812, 0.9632], ["O", 0.0045, 0.3547, 0.9139], ["O", 0.3248, 0.109, 0.657], ["Al", 0.3187, 0.7482, 0.8676], ["O", 0.6494, 0.2516, 0.7457], ["Al", 0.6878, 0.1271, 0.7303], ["O", 0.1813, 0.8961, 0.9605], ["O", 0.6632, 0.3915, 0.9615], ["Al", 0.8156, 0.5, 0.8676], ["O", 0.6286, 0.3727, 0.8621], ["O", 0.0111, 0.9911, 0.6545], ["O", 0.968, 0.4621, 0.6552], ["O", 0.7901, 0.4475, 0.9069], ["O", 0.9287, 0.2787, 0.8128], ["O", 0.7747, 0.8373, 0.9129], ["O", 0.3632, 0.7402, 0.7681], ["Al", 0.4643, 0.0883, 0.6805], ["Be", 0.1504, 0.1507, 0.7493], ["Al", 0.1767, 0.7748, 0.6954], ["O", 0.4787, 0.7328, 0.8631], ["O", 0.4337, 0.5218, 0.764], ["Al", 0.8218, 0.9824, 0.9391], ["O", 0.866, 0.0106, 0.79], ["O", 0.6323, 0.5041, 0.7304], ["O", 0.0518, 0.9898, 0.7574], ["O", 0.7681, 0.8539, 0.8576], ["Al", 0.1638, 0.4303, 0.8931], ["O", 0.0326, 0.392, 0.7081], ["O", 0.9553, 0.956, 0.959], ["Al", 0.119, 0.3898, 0.8315], ["O", 0.4441, 0.4473, 0.9615], ["O", 0.6049, 0.9035, 0.6993], ["O", 0.6509, 0.7462, 0.7504], ["Be", 0.5048, 0.9855, 0.8932], ["Be", 0.2976, 0.2607, 0.7166], ["Be", 0.7219, 0.002, 0.7857], ["O", 0.5277, 0.1195, 0.9106], ["Al", 0.0218, 0.2361, 0.7221], ["Al", 0.7282, 0.6336, 0.7618], ["Al", 0.7537, 0.2105, 0.8291], ["Al", 0.3883, 0.5149, 0.672], ["Be", 0.0029, 0.6564, 0.7546], ["O", 0.2073, 0.4131, 0.6559], ["O", 0.8161, 0.0683, 0.904], ["O", 0.8464, 0.876, 0.7073], ["Be", 0.304, 0.3177, 0.8329], ["O", 0.132, 0.2287, 0.8189], ["O", 0.2669, 0.084, 0.9141], ["O", 0.2319, 0.6544, 0.6836], ["O", 0.5206, 0.0036, 0.6515], ["O", 0.1437, 0.5378, 0.811], ["Be", 0.5032, 0.3489, 0.9495], ["O", 0.2801, 0.3923, 0.9124], ["O", 0.4956, 0.3395, 0.9141], ["O", 0.8181, 0.1852, 0.6537], ["Al", 0.8263, 0.4956, 0.9444], ["Al", 0.1534, 0.9777, 0.6682], ["Al", 0.8414, 0.855, 0.6684], ["O", 0.8919, 0.4837, 0.77], ["Al", 0.4717, 0.612, 0.8374], ["Al", 0.7208, 0.9092, 0.7269], ["O", 0.4928, 0.4556, 0.6535]]}, "structure_after_r2scan": {"lattice_angstrom": [[9.567, 5.524, 0.0], [-9.567, 5.524, 0.0], [0.0, 0.0, 45.686]], "sites_fractional": [["Ga", 0.996, 0.4964, 0.615], ["Ga", 0.1657, 0.8251, 0.6151], ["Ga", 0.002, 0.0003, 0.6131], ["Ga", 0.1731, 0.3427, 0.6157], ["Ga", 0.3474, 0.6687, 0.6149], ["Ga", 0.3341, 0.1587, 0.6156], ["Ga", 0.5043, 0.4962, 0.6133], ["Ga", 0.669, 0.836, 0.6134], ["Ga", 0.502, 0.0006, 0.6114], ["Ga", 0.6677, 0.3338, 0.6111], ["Ga", 0.8339, 0.6707, 0.6162], ["Ga", 0.8354, 0.1684, 0.6136], ["N", 0.171, 0.6606, 0.6023], ["N", 0.3308, 0.9942, 0.5998], ["N", 0.1717, 0.1716, 0.6027], ["N", 0.339, 0.4997, 0.5996], ["N", 0.505, 0.8361, 0.5987], ["N", 0.4964, 0.3257, 0.5994], ["N", 0.6662, 0.6671, 0.6002], ["N", 0.8389, 0.0041, 0.5992], ["N", 0.6701, 0.1684, 0.5985], ["N", 0.8358, 0.5052, 0.6003], ["N", 0.0032, 0.8332, 0.5999], ["N", 0.0038, 0.334, 0.6006], ["Ga", 0.1676, 0.6659, 0.5584], ["Ga", 0.3324, 0.9992, 0.5573], ["Ga", 0.1679, 0.1681, 0.5583], ["Ga", 0.334, 0.5, 0.5574], ["Ga", 0.5007, 0.8333, 0.5568], ["Ga", 0.4987, 0.3319, 0.557], ["Ga", 0.6669, 0.6669, 0.5576], ["Ga", 0.8341, 0.0008, 0.557], ["Ga", 0.6673, 0.1667, 0.5565], ["Ga", 0.8344, 0.5021, 0.5575], ["Ga", 0.0001, 0.8327, 0.5576], ["Ga", 0.0008, 0.3334, 0.5577], ["N", 0.0, 0.5, 0.5433], ["N", 0.1667, 0.8333, 0.5433], ["N", 0.0, 0.0, 0.5433], ["N", 0.1667, 0.3333, 0.5433], ["N", 0.3333, 0.6667, 0.5433], ["N", 0.3333, 0.1667, 0.5433], ["N", 0.5, 0.5, 0.5433], ["N", 0.6667, 0.8333, 0.5433], ["N", 0.5, 0.0, 0.5433], ["N", 0.6667, 0.3333, 0.5433], ["N", 0.8333, 0.6667, 0.5433], ["N", 0.8333, 0.1667, 0.5433], ["Ga", 0.0, 0.5, 0.5004], ["Ga", 0.1667, 0.8333, 0.5004], ["Ga", 0.0, 0.0, 0.5004], ["Ga", 0.1667, 0.3333, 0.5004], ["Ga", 0.3333, 0.6667, 0.5004], ["Ga", 0.3333, 0.1667, 0.5004], ["Ga", 0.5, 0.5, 0.5004], ["Ga", 0.6667, 0.8333, 0.5004], ["Ga", 0.5, 0.0, 0.5004], ["Ga", 0.6667, 0.3333, 0.5004], ["Ga", 0.8333, 0.6667, 0.5004], ["Ga", 0.8333, 0.1667, 0.5004], ["N", 0.1667, 0.6667, 0.4864], ["N", 0.3333, 1.0, 0.4864], ["N", 0.1667, 0.1667, 0.4864], ["N", 0.3333, 0.5, 0.4864], ["N", 0.5, 0.8333, 0.4864], ["N", 0.5, 0.3333, 0.4864], ["N", 0.6667, 0.6667, 0.4864], ["N", 0.8333, 1.0, 0.4864], ["N", 0.6667, 0.1667, 0.4864], ["N", 0.8333, 0.5, 0.4864], ["N", 0.0, 0.8333, 0.4864], ["N", 1.0, 0.3333, 0.4864], ["Ga", 0.1667, 0.6667, 0.4436], ["Ga", 0.3333, 1.0, 0.4436], ["Ga", 0.1667, 0.1667, 0.4436], ["Ga", 0.3333, 0.5, 0.4436], ["Ga", 0.5, 0.8333, 0.4436], ["Ga", 0.5, 0.3333, 0.4436], ["Ga", 0.6667, 0.6667, 0.4436], ["Ga", 0.8333, 1.0, 0.4436], ["Ga", 0.6667, 0.1667, 0.4436], ["Ga", 0.8333, 0.5, 0.4436], ["Ga", 0.0, 0.8333, 0.4436], ["Ga", 1.0, 0.3333, 0.4436], ["N", 0.0, 0.5, 0.4296], ["N", 0.1667, 0.8333, 0.4296], ["N", 0.0, 0.0, 0.4296], ["N", 0.1667, 0.3333, 0.4296], ["N", 0.3333, 0.6667, 0.4296], ["N", 0.3333, 0.1667, 0.4296], ["N", 0.5, 0.5, 0.4296], ["N", 0.6667, 0.8333, 0.4296], ["N", 0.5, 0.0, 0.4296], ["N", 0.6667, 0.3333, 0.4296], ["N", 0.8333, 0.6667, 0.4296], ["N", 0.8333, 0.1667, 0.4296], ["Ga", 0.0, 0.5, 0.3868], ["Ga", 0.1667, 0.8333, 0.3868], ["Ga", 0.0, 0.0, 0.3868], ["Ga", 0.1667, 0.3333, 0.3868], ["Ga", 0.3333, 0.6667, 0.3868], ["Ga", 0.3333, 0.1667, 0.3868], ["Ga", 0.5, 0.5, 0.3868], ["Ga", 0.6667, 0.8333, 0.3868], ["Ga", 0.5, 0.0, 0.3868], ["Ga", 0.6667, 0.3333, 0.3868], ["Ga", 0.8333, 0.6667, 0.3868], ["Ga", 0.8333, 0.1667, 0.3868], ["N", 0.1667, 0.6667, 0.3727], ["N", 0.3333, 1.0, 0.3727], ["N", 0.1667, 0.1667, 0.3727], ["N", 0.3333, 0.5, 0.3727], ["N", 0.5, 0.8333, 0.3727], ["N", 0.5, 0.3333, 0.3727], ["N", 0.6667, 0.6667, 0.3727], ["N", 0.8333, 1.0, 0.3727], ["N", 0.6667, 0.1667, 0.3727], ["N", 0.8333, 0.5, 0.3727], ["N", 0.0, 0.8333, 0.3727], ["N", 1.0, 0.3333, 0.3727], ["H", 0.3333, 1.0, 0.3504], ["H", 0.1667, 0.1667, 0.3504], ["H", 0.3333, 0.5, 0.3504], ["H", 0.5, 0.8333, 0.3504], ["H", 0.6667, 0.6667, 0.3504], ["H", 0.6667, 0.1667, 0.3504], ["H", 0.8333, 0.5, 0.3504], ["H", 0.0, 0.8333, 0.3504], ["H", 1.0, 0.3333, 0.3504], ["Ga", 0.9924, 0.4987, 0.0018], ["Ga", 0.1705, 0.8408, 0.9991], ["Ga", 0.9942, 0.9982, 0.9992], ["Ga", 0.1668, 0.3371, 0.0022], ["Ga", 0.3323, 0.6633, 0.9986], ["Ga", 0.3372, 0.1688, 0.0007], ["Ga", 0.4906, 0.4955, 0.9993], ["Ga", 0.6635, 0.8363, 0.0006], ["Ga", 0.4924, 0.9974, 0.9999], ["Ga", 0.6602, 0.3366, 0.0], ["Ga", 0.8325, 0.665, 0.0006], ["Ga", 0.8301, 0.1605, 0.0006], ["N", 0.1645, 0.6676, 0.0119], ["N", 0.3321, 0.0015, 0.0154], ["N", 0.1645, 0.1654, 0.0122], ["N", 0.3314, 0.5016, 0.0155], ["N", 0.4959, 0.833, 0.0145], ["N", 0.498, 0.3363, 0.0158], ["N", 0.663, 0.6657, 0.0116], ["N", 0.8316, 0.998, 0.0152], ["N", 0.6636, 0.1671, 0.0118], ["N", 0.8284, 0.4995, 0.0154], ["N", 0.9988, 0.8339, 0.0138], ["N", 0.9953, 0.3318, 0.0147], ["Ga", 0.1673, 0.6675, 0.0559], ["Ga", 0.3333, 0.0001, 0.0573], ["Ga", 0.1665, 0.166, 0.0562], ["Ga", 0.3339, 0.501, 0.0573], ["Ga", 0.4991, 0.8332, 0.0567], ["Ga", 0.4999, 0.3341, 0.0573], ["Ga", 0.6657, 0.6661, 0.0559], ["Ga", 0.8334, 0.9996, 0.0573], ["Ga", 0.6659, 0.1667, 0.056], ["Ga", 0.8323, 0.4998, 0.0574], ["Ga", 0.0003, 0.8336, 0.0565], ["Ga", 0.9993, 0.333, 0.0572], ["N", 0.0, 0.5, 0.0709], ["N", 0.1667, 0.8333, 0.0709], ["N", 0.0, 0.0, 0.0709], ["N", 0.1667, 0.3333, 0.0709], ["N", 0.3333, 0.6667, 0.0709], ["N", 0.3333, 0.1667, 0.0709], ["N", 0.5, 0.5, 0.0709], ["N", 0.6667, 0.8333, 0.0709], ["N", 0.5, 0.0, 0.0709], ["N", 0.6667, 0.3333, 0.0709], ["N", 0.8333, 0.6667, 0.0709], ["N", 0.8333, 0.1667, 0.0709], ["Ga", 0.0, 0.5, 0.1137], ["Ga", 0.1667, 0.8333, 0.1137], ["Ga", 0.0, 0.0, 0.1137], ["Ga", 0.1667, 0.3333, 0.1137], ["Ga", 0.3333, 0.6667, 0.1137], ["Ga", 0.3333, 0.1667, 0.1137], ["Ga", 0.5, 0.5, 0.1137], ["Ga", 0.6667, 0.8333, 0.1137], ["Ga", 0.5, 0.0, 0.1137], ["Ga", 0.6667, 0.3333, 0.1137], ["Ga", 0.8333, 0.6667, 0.1137], ["Ga", 0.8333, 0.1667, 0.1137], ["N", 0.1667, 0.6667, 0.1277], ["N", 0.3333, 1.0, 0.1277], ["N", 0.1667, 0.1667, 0.1277], ["N", 0.3333, 0.5, 0.1277], ["N", 0.5, 0.8333, 0.1277], ["N", 0.5, 0.3333, 0.1277], ["N", 0.6667, 0.6667, 0.1277], ["N", 0.8333, 1.0, 0.1277], ["N", 0.6667, 0.1667, 0.1277], ["N", 0.8333, 0.5, 0.1277], ["N", 0.0, 0.8333, 0.1277], ["N", 1.0, 0.3333, 0.1277], ["Ga", 0.1667, 0.6667, 0.1705], ["Ga", 0.3333, 1.0, 0.1705], ["Ga", 0.1667, 0.1667, 0.1705], ["Ga", 0.3333, 0.5, 0.1705], ["Ga", 0.5, 0.8333, 0.1705], ["Ga", 0.5, 0.3333, 0.1705], ["Ga", 0.6667, 0.6667, 0.1705], ["Ga", 0.8333, 1.0, 0.1705], ["Ga", 0.6667, 0.1667, 0.1705], ["Ga", 0.8333, 0.5, 0.1705], ["Ga", 0.0, 0.8333, 0.1705], ["Ga", 1.0, 0.3333, 0.1705], ["N", 0.0, 0.5, 0.1846], ["N", 0.1667, 0.8333, 0.1846], ["N", 0.0, 0.0, 0.1846], ["N", 0.1667, 0.3333, 0.1846], ["N", 0.3333, 0.6667, 0.1846], ["N", 0.3333, 0.1667, 0.1846], ["N", 0.5, 0.5, 0.1846], ["N", 0.6667, 0.8333, 0.1846], ["N", 0.5, 0.0, 0.1846], ["N", 0.6667, 0.3333, 0.1846], ["N", 0.8333, 0.6667, 0.1846], ["N", 0.8333, 0.1667, 0.1846], ["Ga", 0.0, 0.5, 0.2274], ["Ga", 0.1667, 0.8333, 0.2274], ["Ga", 0.0, 0.0, 0.2274], ["Ga", 0.1667, 0.3333, 0.2274], ["Ga", 0.3333, 0.6667, 0.2274], ["Ga", 0.3333, 0.1667, 0.2274], ["Ga", 0.5, 0.5, 0.2274], ["Ga", 0.6667, 0.8333, 0.2274], ["Ga", 0.5, 0.0, 0.2274], ["Ga", 0.6667, 0.3333, 0.2274], ["Ga", 0.8333, 0.6667, 0.2274], ["Ga", 0.8333, 0.1667, 0.2274], ["N", 0.1667, 0.6667, 0.2414], ["N", 0.3333, 1.0, 0.2414], ["N", 0.1667, 0.1667, 0.2414], ["N", 0.3333, 0.5, 0.2414], ["N", 0.5, 0.8333, 0.2414], ["N", 0.5, 0.3333, 0.2414], ["N", 0.6667, 0.6667, 0.2414], ["N", 0.8333, 1.0, 0.2414], ["N", 0.6667, 0.1667, 0.2414], ["N", 0.8333, 0.5, 0.2414], ["N", 0.0, 0.8333, 0.2414], ["N", 1.0, 0.3333, 0.2414], ["H", 0.3333, 1.0, 0.2637], ["H", 0.1667, 0.1667, 0.2637], ["H", 0.3333, 0.5, 0.2637], ["H", 0.5, 0.8333, 0.2637], ["H", 0.6667, 0.6667, 0.2637], ["H", 0.6667, 0.1667, 0.2637], ["H", 0.8333, 0.5, 0.2637], ["H", 0.0, 0.8333, 0.2637], ["H", 1.0, 0.3333, 0.2637], ["O", 0.0832, 0.7047, 0.7847], ["Al", 0.9428, 0.8928, 0.7889], ["O", 0.3301, 0.8021, 0.8284], ["O", 0.4013, 0.186, 0.9631], ["Al", 0.0045, 0.8328, 0.947], ["O", 0.6611, 0.8847, 0.9617], ["Al", 0.8872, 0.2301, 0.8869], ["O", 0.1084, 0.8956, 0.7033], ["O", 0.5819, 0.984, 0.8642], ["Al", 0.111, 0.0758, 0.8427], ["O", 0.9393, 0.4492, 0.9621], ["Al", 0.5744, 0.384, 0.8251], ["O", 0.3064, 0.2302, 0.7505], ["O", 0.5832, 0.5536, 0.8349], ["O", 0.7966, 0.4084, 0.7047], ["O", 0.6555, 0.3328, 0.6512], ["Al", 0.239, 0.7087, 0.7958], ["O", 0.2927, 0.4522, 0.8368], ["O", 0.5225, 0.8674, 0.9104], ["Al", 0.419, 0.3571, 0.7751], ["O", 0.0591, 0.9495, 0.8169], ["Al", 0.1635, 0.9242, 0.8923], ["Be", 0.6381, 0.357, 0.7178], ["O", 0.8283, 0.1035, 0.721], ["O", 0.3972, 0.303, 0.8118], ["Al", 0.5215, 0.8762, 0.8318], ["Al", 0.7853, 0.3162, 0.6719], ["Al", 0.9752, 0.5412, 0.8033], ["O", 0.1197, 0.1639, 0.7133], ["Al", 0.4908, 0.8304, 0.9468], ["O", 0.8781, 0.663, 0.9603], ["O", 0.1433, 0.8177, 0.6552], ["Al", 0.7474, 0.7105, 0.8359], ["Al", 0.3143, 0.2511, 0.8991], ["O", 0.5283, 0.7379, 0.8085], ["Al", 0.3728, 0.0497, 0.9392], ["O", 0.2665, 0.213, 0.8613], ["Al", 0.9749, 0.8686, 0.7271], ["O", 0.65, 0.2751, 0.8111], ["O", 0.7952, 0.7256, 0.7984], ["O", 0.0588, 0.2355, 0.7601], ["Al", 0.7023, 0.3489, 0.7761], ["O", 0.0069, 0.7989, 0.9102], ["O", 0.0459, 0.9686, 0.8735], ["O", 0.6474, 0.0266, 0.8118], ["O", 0.8147, 0.6974, 0.6545], ["Al", 0.8789, 0.8242, 0.8861], ["O", 0.7197, 0.8984, 0.6521], ["O", 0.8911, 0.7167, 0.7491], ["Al", 0.6709, 0.0184, 0.6695], ["Al", 0.9764, 0.1708, 0.7931], ["Al", 0.9929, 0.3289, 0.9507], ["O", 0.504, 0.2604, 0.6958], ["Be", 0.5402, 0.354, 0.6678], ["Be", 0.308, 0.4368, 0.9455], ["O", 0.7719, 0.2569, 0.8664], ["Be", 0.9468, 0.4801, 0.7168], ["Al", 0.4151, 0.7661, 0.6872], ["Al", 0.6043, 0.2887, 0.8967], ["O", 0.4477, 0.9583, 0.9601], ["Al", 0.1056, 0.4723, 0.6755], ["O", 0.6422, 0.1393, 0.6934], ["Al", 0.4837, 0.5295, 0.7253], ["O", 0.4486, 0.6357, 0.703], ["O", 0.6156, 0.449, 0.7833], ["O", 0.8732, 0.1556, 0.9609], ["O", 0.2959, 0.8805, 0.8851], ["Al", 0.6688, 0.8982, 0.8862], ["O", 0.3561, 0.9023, 0.6967], ["O", 0.0462, 0.6383, 0.723], ["O", 0.046, 0.3011, 0.8657], ["O", 0.1865, 0.5831, 0.8806], ["O", 0.8806, 0.5093, 0.8343], ["O", 0.4217, 0.6764, 0.6517], ["Al", 0.4788, 0.6925, 0.7712], ["O", 0.3691, 0.6638, 0.9595], ["O", 0.6393, 0.9713, 0.7551], ["O", 0.3583, 0.3938, 0.7028], ["O", 0.8257, 0.6682, 0.8659], ["O", 0.1622, 0.3747, 0.9627], ["O", 0.9961, 0.3509, 0.9139], ["O", 0.3187, 0.1031, 0.6568], ["Al", 0.305, 0.7411, 0.8669], ["O", 0.6395, 0.2414, 0.746], ["Al", 0.6734, 0.1146, 0.7306], ["O", 0.1763, 0.8923, 0.96], ["O", 0.6576, 0.3886, 0.9611], ["Al", 0.8027, 0.4967, 0.8675], ["O", 0.6167, 0.3685, 0.8621], ["O", 0.0059, 0.9858, 0.6545], ["O", 0.9612, 0.4551, 0.6552], ["O", 0.7807, 0.443, 0.9066], ["O", 0.9113, 0.2639, 0.8131], ["O", 0.7702, 0.8381, 0.9128], ["O", 0.3454, 0.7251, 0.7673], ["Al", 0.458, 0.082, 0.6806], ["Be", 0.1356, 0.1424, 0.7496], ["Al", 0.1679, 0.768, 0.6958], ["O", 0.4627, 0.7255, 0.8616], ["O", 0.4204, 0.5107, 0.7633], ["Al", 0.8173, 0.9823, 0.939], ["O", 0.8498, 0.9944, 0.7896], ["O", 0.6239, 0.4954, 0.7305], ["O", 0.0405, 0.9817, 0.757], ["O", 0.7575, 0.8511, 0.8574], ["Al", 0.1539, 0.4252, 0.8928], ["O", 0.0212, 0.3843, 0.7082], ["O", 0.9519, 0.9554, 0.9587], ["Al", 0.1018, 0.3784, 0.8305], ["O", 0.4369, 0.4416, 0.9609], ["O", 0.5947, 0.894, 0.699], ["O", 0.6369, 0.7338, 0.7498], ["Be", 0.495, 0.9798, 0.8925], ["Be", 0.2812, 0.2556, 0.7172], ["Be", 0.7051, 0.9858, 0.7856], ["O", 0.517, 0.1133, 0.9099], ["Al", 0.0065, 0.2283, 0.7229], ["Al", 0.7161, 0.6232, 0.7622], ["Al", 0.7356, 0.1961, 0.8296], ["Al", 0.3815, 0.5081, 0.672], ["Be", 0.991, 0.65, 0.7548], ["O", 0.2008, 0.4081, 0.6559], ["O", 0.8087, 0.0681, 0.9041], ["O", 0.8362, 0.8681, 0.7071], ["Be", 0.2898, 0.3092, 0.8329], ["O", 0.1155, 0.2158, 0.8191], ["O", 0.2559, 0.0764, 0.9138], ["O", 0.2218, 0.6466, 0.6842], ["O", 0.5152, 0.0, 0.6513], ["O", 0.1269, 0.5283, 0.8108], ["Be", 0.4969, 0.3437, 0.9489], ["O", 0.2674, 0.3794, 0.9116], ["O", 0.4855, 0.3321, 0.9137], ["O", 0.8108, 0.1788, 0.6539], ["Al", 0.8204, 0.4937, 0.944], ["Al", 0.1478, 0.9718, 0.6682], ["Al", 0.8356, 0.8506, 0.6682], ["O", 0.877, 0.4762, 0.7703], ["Al", 0.4554, 0.6027, 0.8366], ["Al", 0.7085, 0.8979, 0.7269], ["O", 0.4876, 0.4509, 0.6532]]}, "definitions": "The barrier for holes is the channel's valence edge less the insulator's, and that for electrons is the insulator's conduction edge less the channel's. By our own rule, the glass's valence edge passes over one filled level for every 20 anions, which in oxides usually puts it 0.2 to 0.7 eV under the highest, and with nitrogen can put it further. Its conduction edge passes over up to as many empty levels that are spread over fewer than ten atoms.", "run_times": ["r²SCAN and HSE06 on the channel's crystal (4 atoms): 11 s on 16 vCPUs (Intel Xeon).", "melt, quench and vibrations of the glass with PET-MAD, 6 runs (132 atoms): 2,837 to 5,105 s each on 4 vCPUs (AMD EPYC).", "r²SCAN relaxation of the glass in the DFT code, 6 runs (132 atoms): 118 to 275 s each on 16 vCPUs (AMD EPYC).", "levels of the glass in the DFT code, once with HSE06 and twice with dielectric-dependent PBE0, 6 runs (132 atoms): 145 to 341 s each on 16 vCPUs (AMD EPYC, Intel Xeon).", "melt and quench of the insulator on the channel with PET-MAD, 10 runs (309 atoms): 724 to 2,104 s each on 16 vCPUs (AMD EPYC, Intel Xeon).", "r²SCAN relaxation of the stack in the DFT code, 10 runs (399 atoms): 314 to 657 s each on 16 vCPUs (AMD EPYC, Intel Xeon)."]}